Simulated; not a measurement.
{"formula": "InPO4", "space_group": "Cmcm", "property": "relaxed structure and formation energy", "method": {"name": "r²SCAN", "program": "dft", "known_error": "On oxides and halides in our tests, it missed measured formation enthalpies by 0.07 eV per atom and volumes by 1% on average. Its competing phases and elements may have used any of our builds. Put on one zero, their energies agreed within 0.13 meV per atom in nine of ten, but about one magnetic run in fifty ended in another state."}, "notes": ["A learned potential took the relaxation's first steps, and DFT finished it. No distortion of lower symmetry was looked for, except any that an order of spins or orbitals brings, so the crystal may be unstable against one.", "The hull is built from a list of measured and predicted phases of these elements, in the same method. Most of those were relaxed by a learned potential and then loosely by DFT, which in a few left the potential's cell as it was.", "A label such as O1 counts that element's sites, in the structure's order.", "The gap in r²SCAN is typically 20 to 30% too narrow, by our tests."], "structure": {"cell": {"a": 5.334, "b": 8.029, "c": 6.813}, "sites": [["In", "4a", 0, 0, 0], ["P", "4c", 0, 0.3528, 0.25], ["O", "8f", 0, 0.2537, 0.0609], ["O", "8g", 0.239, 0.4666, 0.25]], "relaxed_in": "r²SCAN", "before_relaxation": {"source": "a measured one from the Crystallography Open Database", "space_group": "Cmcm", "cell": {"a": 5.308, "b": 7.851, "c": 6.767}, "sites": [["In", "4a", 0, 0, 0], ["P", "4c", 0, 0.36, 0.25], ["O", "8f", 0, 0.246, 0.062], ["O", "8g", 0.24, 0.475, 0.25]]}}, "values": {"formation_energy_eV_per_atom": -2.253, "energy_above_hull_meV_per_atom": 0, "cohesive_energy_eV_per_atom": 5.11, "band_gap_eV": 3.31, "gap_is_direct": false, "least_direct_gap_eV": 3.56, "density_g_per_cm3": 4.78, "volume_Å3_per_atom": 12.16, "magnetic_order": "none", "dimensions_of_bonding": 3, "is_polar": false, "nearest_neighbours_Å": {"P–O": 1.51, "In–O": 2.08}, "neighbours": {"In": "6 O (2 at 2.08 and 4 at 2.22 Å) [InO₆ octahedron, angles 78 to 102°]", "P": "4 O (2 at 1.51 and 2 at 1.57 Å)", "O1": "1 P at 1.51 Å and 1 In at 2.08 Å (P–O–In 133°)", "O2": "1 P at 1.57 Å and 2 In at 2.22 Å"}, "shortest_distances_of_other_pairs_Å": {"In–In": 3.41}, "lowest_mixture_of_other_formulas": [{"formula": "In4(P2O7)3", "space_group": "P2_1/c", "share_of_atoms": 0.861, "formation_energy_eV_per_atom": -2.249, "structure_is_from": "the Materials Project"}, {"formula": "In2O3", "space_group": "Ia-3", "share_of_atoms": 0.139, "formation_energy_eV_per_atom": -1.851, "structure_is_from": "the Materials Project"}], "energy_above_that_mixture_meV_per_atom": -60}, "measured": ["Measured at an unlisted temperature: a = 5.308 Å, b = 7.851 Å and c = 6.767 Å (Mooney, Acta Crystallographica 9, 113, 1956; COD 2310636). The relaxed volume is 3.5% larger. In the measured cell, the relaxed fractional coordinates put every atom within 0.07 Å of its measured place.", "Measured: band gap 4.5 eV (orthorhombic).", "Measured: density 4.9 g/cm³ (orthorhombic, 298 K).", "Measured: density 4.9 g/cm³.", "Measured: volume 11.75 Å³/atom (diffraction)."], "notes_on_the_results": {"notes": ["Through its 6 O, In shares edges with 2 In, and corners with 6 P. Through its 4 O, P shares corners with 6 In.", "The formation energy is relative to tetragonal In, black P (measured enthalpies usually start from red P or else from white P, which lies higher) and O₂ molecules.", "Another structure of this formula, one from the Materials Project in space group Pnma, lies 6 meV per atom above the crystal.", "The relaxed crystal is itself among the listed phases, one from the Materials Project, and the Materials Project or the COD lists a sample in its space group.", "No moments survive from a start with parallel spins.", "The band gap is indirect, from the zone-boundary point k = (0, 1, 0) to Γ. The least direct gap lies at Γ. Here k is in the reciprocal axes of the conventional cell."]}, "run_times": {"relaxation_and_ground_state": ["r²SCAN single point, 2 runs (12 atoms): 11 s (288 k-points) and 13 s (60 k-points, spin-polarised) on 4 vCPUs (AMD EPYC).", "r²SCAN relaxation (12 atoms, 60 k-points, 5 steps): 8 s on 4 vCPUs (AMD EPYC).", "r²SCAN single point with band energies, 2 runs (12 atoms, 60 k-points): 5 s (bands at 8 k-points) and 11 s (bands at 91 k-points) on 4 vCPUs (AMD EPYC).", "Together these used 3.2 vCPU-minutes."]}}